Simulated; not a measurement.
{"formula": "SrPt2SnSb", "space_group": "P2_1/m", "property": "Bader charges", "method": {"name": "r²SCAN, with Bader's analysis of the density", "program": "our DFT code", "known_error": "In our tests on over 100 crystals, our DFT code's and VASP's mean charges of an element differed by 0.01 e in the median, and by about 0.3 e at most, in perchlorates, where our DFT code's match a calculation with all the electrons."}, "notes": ["Sites are numbered by element in the order of the structure's list, and are given only where an element's atoms differ by 0.05 e or more.", "A Bader charge is not an oxidation state: in a salt it's usually smaller, and in an alloy it also counts how the atoms share the space.", "Our own script averages the atoms' charges, and gives any maximum of the density on a bond between two like atoms of a non-metal or metalloid to those atoms.", "Electrons between the atoms, as in an electride, count as an atom's unless the density has a maximum there.", "The values leave out spin–orbit coupling."], "values": {"mean_charges_e": {"Sr": 1.46, "Pt": -1.16, "Sn": 0.59, "Sb": 0.27}, "charges_of_unlike_sites_e": {"Pt1": -1.2, "Pt2": -1.11}, "mean_basin_volumes_Å3": {"Sr": 19.1, "Pt": 26.6, "Sn": 21.3, "Sb": 23.6}}, "structure": {"cell": {"a": 4.896, "b": 4.732, "c": 10.126, "beta": 93.18}, "sites": [["Sr", "2e", 0.2406, 0.25, 0.2482], ["Pt", "2e", 0.2677, 0.25, 0.6219], ["Pt", "2e", 0.819, 0.25, 0.0024], ["Sn", "2e", 0.3043, 0.25, 0.888], ["Sb", "2e", 0.7542, 0.25, 0.5035]], "relaxed_in": "r²SCAN", "starting_structure": "a calculated one from the Open Quantum Materials Database"}, "ground_state": {"method": "r²SCAN", "program": "our DFT code", "energy_above_hull_meV_per_atom": 46, "magnetic_order": "none"}, "run_times": {"this_property": ["Our DFT code, r²SCAN single point with Bader charges (10 atoms, 384 k-points): 16 s on 16 vCPUs (AMD EPYC)."]}}